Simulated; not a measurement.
{"formula": "CaAg2SnBr6", "space_group": "R-3", "property": "Mössbauer parameters", "of": {"nucleus": "119Sn"}, "method": {"name": "r²SCAN+rVV10", "program": "dft", "known_error": "In our tests its isomer shifts missed 27 measured ones by 0.12 mm/s on average, and its splittings were typically a quarter off, and too large for tin(II)."}, "notes": ["The parameters are for atoms at rest. Velocities are for the γ ray of 23.87 keV. The splitting has the sign of eQVzz, for the excited level's tabulated quadrupole moment Q of −132 mb (Stone, IAEA, INDC(NDS)-0833, 2021).", "The isomer shift is against CaSnO₃ or SnO₂, from the density at the nucleus by a straight line that is fitted to the measured shifts of 27 sites. How well it ranks similar crystals hasn't been tested.", "Spin–orbit coupling is left out, which can move the gradients at and beside Sn. In our tests it moved some heavy elements' by next to nothing, and Bi's in Bi₂Se₃ by over half.", "The remaining notes are on the crystal's structure and ground state.", "r²SCAN+rVV10 puts Cu's and Ag's filled d levels too high, so such a compound's gap is typically 1 to 2 eV too narrow, and can close."], "caution": "The crystal's structure or ground state is in some doubt; see the notes after the results.", "values": {"sites": {"Sn": {"isomer_shift_mm_per_s": 4.22, "quadrupole_splitting_mm_per_s": 0.09, "Vzz_1e21_V_per_m2": -1.04, "asymmetry": 0, "Vzz_axis": "along c"}}}, "structure": {"cell": {"a": 7.092, "c": 20.544}, "sites": [["Ag", "6c", 0, 0, 0.3305], ["Ca", "3a", 0, 0, 0], ["Sn", "3b", 0, 0, 0.5], ["Br", "18f", 0.001, 0.331, 0.7471]], "relaxed_in": "r²SCAN+rVV10", "starting_structure": "a calculated one from the Alexandria database"}, "ground_state": {"method": "r²SCAN+rVV10", "program": "dft", "energy_above_hull_meV_per_atom": 36, "magnetic_order": "none"}, "notes_on_the_results": {"notes": ["By Löwdin's projections, Sn's valence shell holds 1.96 s and 1.44 p electrons, of which the p orbital along the axis of Vzz holds 0.51 electrons, and the two across it 0.47 each on average. These counts move charge from anions to cations, so they compare only between sites with like neighbours, and to about 0.03 electron. In our tests an imbalance of under 0.2 electron followed the gradient poorly. In a few test crystals an s electron was worth about +3.6 mm/s of shift, and a p electron −0.4.", "The remaining notes are on the crystal's structure and ground state.", "The crystal's relaxation moved far from the starting structure.", "The crystal's relaxation began in space group R3 with 10 atoms in the primitive cell, and ended within 0.03 Å of the higher symmetry of space group R-3."]}, "run_times": {"this_property": ["r²SCAN+rVV10 single point with electric field gradients (10 atoms, 162 k-points): 54 s on 4 vCPUs (Intel Xeon).", "r²SCAN+rVV10 single point (10 atoms, 162 k-points): 69 s on 4 vCPUs (Intel Xeon).", "Together these used 8.2 vCPU-minutes."]}}